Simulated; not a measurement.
{"formula": "V2AlC", "space_group": "P6_3/mmc", "property": "relaxed structure and ground state", "method": {"name": "r²SCAN", "program": "dft", "in_general": "The crystal is relaxed with density functional theory in a plane-wave PAW code, using r²SCAN, a meta-GGA functional, with spin. DFT starts from a learned potential's guess (PET-MAD or PET-OMat) where that lies near the starting structure, and from the starting structure too where the guess goes far. A few collinear magnetic orders are tried wherever a moment survives, and the relaxation keeps the starting symmetry unless such an order lowers it. All this is at 0 K, for perfectly ordered crystals, without zero-point energy, spin–orbit coupling, a Hubbard U or long-range dispersion forces."}, "values": {"volume_Å3_per_atom": 11.82, "density_g_per_cm3": 4.95, "formation_energy_eV_per_atom": -0.59, "cohesive_energy_eV_per_atom": 5.73, "band_gap_eV": 0.0, "magnetic_order": "none"}, "structure": {"cell": {"a": 2.885, "c": 13.116}, "sites": [["V", "4f", "1/3", "2/3", 0.5856], ["Al", "2c", "1/3", "2/3", 0.25], ["C", "2a", 0, 0, 0]], "relaxed_in": "r²SCAN", "starting_structure": "a calculated one from the Materials Project", "before_relaxation": {"space_group": "P6_3/mmc", "cell": {"a": 2.888, "c": 13.105}, "sites": [["V", "4f", "1/3", "2/3", 0.5864], ["Al", "2c", "1/3", "2/3", 0.25], ["C", "2a", 0, 0, 0]]}}, "notes_on_the_results": {"notes": ["Relaxed V₂AlC: space group P6_3/mmc, 8 atoms in the primitive cell, 11.82 Å³ per atom, 4.95 g/cm³", "Neighbours: V has 3 C at 2.01 Å, 3 Al at 2.72 Å and 9 V (3 at 2.80 and 6 at 2.89 Å). Al has 6 V at 2.72 Å and 6 Al at 2.89 Å [anticuboctahedron]. C has 6 V at 2.01 Å [CV₆ octahedron].", "Formation energy: −0.590 eV per atom, from bcc V (space group Im-3m), fcc Al (space group Fm-3m) and graphite (space group P6_3/mmc).", "Magnetism: no moments. No lower state came from starting with parallel or opposed spins.", "Band gap (r²SCAN): none, so it is a metal. The density of states at the Fermi level, averaged over about 0.1 eV, is 0.59 per eV per atom."]}, "run_times": {"this_calculation": ["r²SCAN single point, 11 runs: from 6 s (8 atoms, 432 k-points, spin-polarised, light settings) to 14 s (16 atoms, 216 k-points, spin-polarised, light settings) on 4 vCPUs, summing to 1.9 min.", "r²SCAN relaxation, 2 runs (8 atoms): 13 s (1,156 k-points, 5 steps) and 20 s (507 k-points, 6 steps) on 4 vCPUs (Intel Xeon).", "r²SCAN single point with band energies (8 atoms, 588 k-points, bands at 192 k-points): 7 s on 4 vCPUs (AMD EPYC 9R45).", "Together these used 10 vCPU-minutes."]}}